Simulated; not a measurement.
{"formula": "NaAu3HfTe4", "space_group": "P-43m", "property": "Bader charges", "method": {"name": "r²SCAN+rVV10, with Bader's analysis of the density", "program": "our DFT code", "known_error": "In our tests on over 100 crystals, our DFT code's and VASP's mean charges of an element differed by 0.01 e in the median, and by about 0.3 e at most, in perchlorates, where our DFT code's match a calculation with all the electrons."}, "notes": ["A Bader charge is not an oxidation state: in a salt it's usually smaller, and in an alloy it also counts how the atoms share the space.", "Our own script averages the atoms' charges, and gives any maximum of the density on a bond between two like atoms of a non-metal or metalloid to those atoms.", "The values leave out spin–orbit coupling.", "The remaining notes are on the crystal's structure and ground state.", "Without spin–orbit coupling, a narrow gap in r²SCAN+rVV10 of a compound of Sb, Te, Hg or Tl can be too wide as well as too narrow."], "structure": {"cell": {"a": 6.491}, "sites": [["Na", "1a", 0, 0, 0], ["Au", "3c", 0, 0.5, 0.5], ["Hf", "1b", 0.5, 0.5, 0.5], ["Te", "4e", 0.2577, 0.2577, 0.2577]], "relaxed_in": "r²SCAN+rVV10", "starting_structure": "a calculated one from the Open Quantum Materials Database"}, "values": {"mean_charges_e": {"Na": 0.83, "Au": -0.34, "Hf": 1.76, "Te": -0.39}, "mean_basin_volumes_Å3": {"Na": 10.2, "Au": 29.7, "Hf": 15.4, "Te": 39.7}}, "ground_state": {"method": "r²SCAN+rVV10", "program": "our DFT code", "energy_above_hull_meV_per_atom": 103, "magnetic_order": "none"}, "run_times": {"this_property": ["Our DFT code, r²SCAN+rVV10 single point with Bader charges (9 atoms, 128 k-points): 40 s on 4 vCPUs (Intel Xeon)."]}}